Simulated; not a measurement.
{"formula": "BaMg2Sb2", "space_group": "P-3m1", "property": "Raman spectrum", "method": {"name": "harmonic modes at Γ, from force constants by displacements in r²SCAN+rVV10, and Born charges and Raman tensors by perturbation theory in r²SCAN, with Placzek's formula for a powder's areas at 532 nm and 300 K, off resonance", "program": "The DFT code, with our own scripts for the modes, their symmetries and their areas", "known_error": "In our tests on 40 insulators, half of 110 measured Raman lines were met within 1.4%, and nine in ten within 7%; the line of largest area was the one that is measured strongest in 8 of 10 crystals (whose spectra we took from memory), and no efficiency was set against a measured one."}, "notes": ["Strongest means of largest area. Widths aren't calculated, and a narrow line may stand taller.", "Only a few kinds of bond are examined in naming a mode's motion, so it may also stretch others.", "The values leave out spin–orbit coupling.", "The remaining notes are on the crystal's structure and ground state.", "Without spin–orbit coupling, a narrow gap in r²SCAN+rVV10 of a compound of Sb, Te, Hg or Tl can be too wide as well as too narrow.", "With spin–orbit coupling a gap in r²SCAN+rVV10 is usually too narrow, so it needn't be nearer the real one than the gap without."], "caution": "Some of these results are doubtful; see the notes after them.", "structure": {"cell": {"a": 4.773, "c": 8.145}, "sites": [["Ba", "1a", 0, 0, 0], ["Mg", "2d", "1/3", "2/3", 0.3764], ["Sb", "2d", "1/3", "2/3", 0.7316]], "relaxed_in": "r²SCAN+rVV10", "starting_structure": "a measured one from the Crystallography Open Database"}, "values": {"lines_allowed_by_symmetry": 4, "strongest_line_cm-1": 73, "strongest_line_percent_of_area": 64, "strongest_line_efficiency_1e-9_per_cm_per_sr": 2200, "total_efficiency_1e-9_per_cm_per_sr": 3400, "lines": [{"frequency_cm-1": 73, "symmetry": "Eg", "area_percent_of_strongest": 100, "kinetic_energy_and_motion": "Sb 89%"}, {"frequency_cm-1": 124, "symmetry": "A1g", "area_percent_of_strongest": 14, "kinetic_energy_and_motion": "Sb 98%"}, {"frequency_cm-1": 219, "symmetry": "A1g", "area_percent_of_strongest": 39, "kinetic_energy_and_motion": "Mg 98%; stretches Mg–Sb"}, {"frequency_cm-1": 228, "symmetry": "Eg", "area_percent_of_strongest": 4, "kinetic_energy_and_motion": "Mg 89%; stretches Mg–Sb"}], "optical_modes_by_where_symmetry_allows_them": {"Raman": "2A1g + 2Eg", "infrared": "2A2u + 2Eu"}, "mean_electronic_permittivity": 8.78}, "ground_state": {"method": "r²SCAN+rVV10", "program": "dft", "energy_above_hull_meV_per_atom": 0, "magnetic_order": "none"}, "notes_on_the_results": {"notes": ["With a least direct gap of only 1.93 eV in r²SCAN+rVV10, the Raman strengths are rough, and in our test a gap of 1.2 eV gave ZnO the wrong strongest line. They grow fast as a gap narrows, so any error in the gap shows in them, and a laser of 2.33 eV that is near the real gap, or above it, gives other strengths, by resonance.", "A separate calculation of its harmonic spectrum, by frozen waves, found no imaginary mode at its own wavevectors.", "The remaining notes are on the crystal's structure and ground state.", "Learned potentials relaxed some other structures of this formula and put them higher, and DFT didn't calculate them, so one may still be lower."]}, "run_times": {"this_property": ["r²SCAN+rVV10 finite-difference Γ-point phonons with their ground state (5 atoms, 144 k-points): 57 s on 4 vCPUs (Intel Xeon Platinum 8175M).", "r²SCAN DFPT permittivity and Born charges with their ground state (5 atoms, 144 k-points, 726-point k-mesh for the density and further k-points of its own for the field's response): 1.8 min on 4 vCPUs (AMD EPYC).", "r²SCAN DFPT Raman tensors and χ⁽²⁾ with their ground state (5 atoms, 75 k-points, 847-point k-mesh for the density and further k-points of its own for the field's response): 3.7 min on 16 vCPUs (Intel Xeon).", "Together these used 70 vCPU-minutes."]}}